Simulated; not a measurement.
{"material": "amorphous Al₂Si₂O₇ on InP", "family": "amorphous insulators on silicon, germanium and other cubic channels", "design": {"channel": "InP", "host": "Si", "guest": "Al", "share": 0.5, "nitrogen": 0}, "what": "one cell of amorphous Al₂Si₂O₇", "formula": "Al22O77Si22", "method": "Quenched from the melt with the learned potential PET-MAD, which also gave the vibrations, and relaxed with its cell in r²SCAN (our DFT code). The gap with vibrations is from one snapshot, so its difference from the gap at rest is noisy. A gap is at Γ. It passes over one filled level for every 20 anions, and up to as many empty ones that are spread over fewer than ten atoms. The optical permittivity is from r²SCAN in VASP.", "check_against_measurements": {"summary": "This method failed its check, against internal photoemission from one group on 12 channels and photoemission from seven groups on silicon. Between channels, a change in the insulator's conduction edge over the channel's valence edge was 0.68 eV off (root mean square), where 0.5 was allowed and predicting no change gives 0.70. A change of insulator was 0.69 eV off for electrons, against 0.64, and 0.87 for holes, against 0.92. Without silica, both were about twice as far off as predicting no change. Against internal photoemission, the conduction edges of insulators other than silica lay 0.5 eV too low on silicon, on average, and 0.5 eV too high on germanium. Barriers for holes were 0.7 eV too high on average, and Al₂O₃'s and HfO₂'s on silicon 0.9 to 2.3 eV too high. Nine of the alloy channels weren't compared, SiGe among them. The channel's gap, which the barrier for electrons subtracts, is unchecked, as are the density, the permittivity and the bonds.", "properties": {}}, "caveats": ["By our own rule, a cell is partly crystallised if its cations' strongest Bragg peak is over half a perfect crystal's. Glassy ones have 0.15 to 0.4 of it, and some lie between.", "The hybrid's gaps of these glasses can miss those of real films by about 2 eV either way. Silica's is 9.9 eV against a measured 8.9 (Afanas'ev and Stesmans, 2000)."], "quench_ps": 13.8, "partly_crystallised": false, "density_g_cm3": 2.221, "optical_permittivity_zz": 2.167, "gap_ev": {"r2scan": 5.203, "hse06": 6.295, "dielectric_dependent_pbe0": 9.22, "dielectric_dependent_pbe0_with_vibrations": 8.784}, "cations": {"Al": {"anions_around": 4.227, "median_bond_angstrom": 1.783}, "Si": {"anions_around": 4.0, "median_bond_angstrom": 1.62}}, "largest_force_left_ev_angstrom": 0.061, "structure_from_learned_potential": {"lattice_angstrom": [[12.226, 0.0, 0.0], [0.0, 12.226, 0.0], [0.0, 0.0, 12.226]], "sites_fractional": [["O", 0.9758, 0.1618, 0.9932], ["O", 0.7204, 0.4867, 0.1079], ["O", 0.4977, 0.292, 0.1968], ["O", 0.8921, 0.4316, 0.7654], ["Al", 0.4154, 0.5443, 0.1316], ["O", 0.5004, 0.3901, 0.8087], ["Al", 0.695, 0.2099, 0.9405], ["O", 0.8964, 0.1061, 0.566], ["Al", 0.5959, 0.3952, 0.1322], ["O", 0.4941, 0.7461, 0.6032], ["O", 0.4614, 0.3812, 0.4248], ["O", 0.8836, 0.5809, 0.0091], ["Si", 0.5561, 0.6385, 0.5549], ["O", 0.2015, 0.6713, 0.8008], ["Al", 0.4638, 0.8835, 0.8724], ["O", 0.3773, 0.9908, 0.8917], ["Al", 0.3433, 0.118, 0.9285], ["Al", 0.0324, 0.4227, 0.7526], ["Al", 0.1215, 0.9723, 0.3816], ["Al", 0.2226, 0.0113, 0.1867], ["Si", 0.1933, 0.2327, 0.6283], ["O", 0.6224, 0.2628, 0.0541], ["Si", 0.9834, 0.1628, 0.4871], ["Si", 0.966, 0.3612, 0.3475], ["O", 0.1396, 0.9964, 0.0434], ["Al", 0.3928, 0.3393, 0.2903], ["Si", 0.0583, 0.9043, 0.9888], ["O", 0.1285, 0.3371, 0.0702], ["Al", 0.5202, 0.494, 0.359], ["O", 0.1446, 0.3036, 0.7412], ["O", 0.6992, 0.0663, 0.6839], ["Si", 0.3692, 0.0578, 0.6328], ["O", 0.6829, 0.6881, 0.0439], ["O", 0.0478, 0.8039, 0.0749], ["O", 0.4784, 0.0987, 0.7026], ["O", 0.2506, 0.0235, 0.343], ["Si", 0.7918, 0.6431, 0.4771], ["Al", 0.4196, 0.4583, 0.9121], ["O", 0.0852, 0.2122, 0.5597], ["O", 0.4193, 0.4851, 0.2581], ["O", 0.5551, 0.862, 0.149], ["O", 0.3799, 0.7874, 0.7819], ["Si", 0.9995, 0.5798, 0.9462], ["Si", 0.0919, 0.7491, 0.8002], ["O", 0.9871, 0.7538, 0.2791], ["O", 0.5174, 0.5347, 0.6335], ["O", 0.2799, 0.4056, 0.9153], ["O", 0.0292, 0.4536, 0.4204], ["O", 0.4119, 0.1928, 0.0264], ["O", 0.8555, 0.7587, 0.4722], ["O", 0.4077, 0.109, 0.5176], ["Al", 0.2153, 0.6698, 0.0791], ["Si", 0.561, 0.7504, 0.0721], ["O", 0.761, 0.6008, 0.3556], ["O", 0.1114, 0.9248, 0.2419], ["O", 0.251, 0.1124, 0.6638], ["O", 0.0309, 0.0742, 0.4047], ["O", 0.064, 0.4904, 0.6334], ["O", 0.2857, 0.7411, 0.9793], ["O", 0.0615, 0.4683, 0.8908], ["Si", 0.5955, 0.0538, 0.7605], ["Si", 0.5134, 0.1954, 0.1065], ["O", 0.1938, 0.7286, 0.2046], ["O", 0.264, 0.3457, 0.2342], ["Si", 0.7486, 0.5764, 0.0096], ["O", 0.7697, 0.0945, 0.9642], ["Al", 0.1406, 0.7579, 0.5628], ["O", 0.723, 0.5264, 0.8882], ["O", 0.5107, 0.3065, 0.6303], ["O", 0.4761, 0.9866, 0.3194], ["O", 0.3597, 0.2219, 0.8188], ["O", 0.3548, 0.9762, 0.1447], ["O", 0.4911, 0.4549, 0.0405], ["O", 0.522, 0.6117, 0.4327], ["O", 0.0631, 0.6542, 0.4909], ["O", 0.6871, 0.6534, 0.5595], ["Al", 0.411, 0.2706, 0.501], ["Si", 0.0071, 0.5332, 0.5235], ["Al", 0.381, 0.0735, 0.3768], ["Si", 0.0825, 0.7982, 0.2039], ["O", 0.1704, 0.1548, 0.1639], ["O", 0.0549, 0.3019, 0.2704], ["O", 0.4868, 0.6631, 0.1352], ["Al", 0.9838, 0.7608, 0.4183], ["Si", 0.4819, 0.9669, 0.1888], ["O", 0.5128, 0.785, 0.9563], ["Al", 0.8372, 0.0808, 0.6851], ["O", 0.7601, 0.3149, 0.8797], ["O", 0.3705, 0.928, 0.6274], ["Al", 0.7595, 0.496, 0.2612], ["O", 0.6269, 0.4412, 0.2741], ["O", 0.9231, 0.2653, 0.4291], ["O", 0.29, 0.3003, 0.574], ["Al", 0.1085, 0.1425, 0.03], ["Si", 0.5566, 0.4231, 0.6868], ["O", 0.278, 0.7425, 0.5848], ["Al", 0.2373, 0.2857, 0.8523], ["O", 0.9381, 0.9539, 0.9693], ["O", 0.8767, 0.5546, 0.5335], ["Si", 0.3182, 0.6914, 0.8625], ["O", 0.098, 0.5887, 0.0368], ["O", 0.2056, 0.1707, 0.931], ["O", 0.3785, 0.2144, 0.3621], ["O", 0.5779, 0.935, 0.8041], ["Si", 0.8957, 0.0756, 0.9334], ["O", 0.9957, 0.674, 0.8545], ["O", 0.5914, 0.1667, 0.8412], ["O", 0.2825, 0.5407, 0.0802], ["Al", 0.1773, 0.4583, 0.0097], ["O", 0.0664, 0.7852, 0.6788], ["Si", 0.7697, 0.4246, 0.8105], ["Al", 0.4867, 0.2426, 0.764], ["O", 0.3958, 0.5875, 0.8629], ["O", 0.9094, 0.0835, 0.8015], ["O", 0.0933, 0.8543, 0.461], ["Si", 0.158, 0.2895, 0.1918], ["O", 0.6863, 0.4198, 0.7046], ["O", 0.8696, 0.4114, 0.276], ["O", 0.5491, 0.0748, 0.141], ["O", 0.1074, 0.8572, 0.8759], ["Si", 0.3801, 0.7965, 0.6434]]}, "structure_after_r2scan": {"lattice_angstrom": [[12.096, 0.375, 0.068], [0.375, 12.188, -0.174], [0.068, -0.174, 12.407]], "sites_fractional": [["O", 0.9753, 0.1578, 0.991], ["O", 0.7233, 0.4798, 0.1063], ["O", 0.501, 0.291, 0.1968], ["O", 0.8918, 0.4176, 0.7557], ["Al", 0.4138, 0.5488, 0.1384], ["O", 0.4995, 0.3871, 0.807], ["Al", 0.6936, 0.2041, 0.9333], ["O", 0.8954, 0.137, 0.5863], ["Al", 0.5978, 0.3913, 0.1317], ["O", 0.4901, 0.7429, 0.6087], ["O", 0.4627, 0.3788, 0.423], ["O", 0.882, 0.5773, 0.0034], ["Si", 0.554, 0.6337, 0.5559], ["O", 0.202, 0.6692, 0.797], ["Al", 0.463, 0.8812, 0.8713], ["O", 0.3759, 0.9941, 0.8911], ["Al", 0.3467, 0.1253, 0.9266], ["Al", 0.0322, 0.4262, 0.7448], ["Al", 0.1195, 0.9758, 0.3846], ["Al", 0.2231, 0.0147, 0.1885], ["Si", 0.1958, 0.2396, 0.6265], ["O", 0.6237, 0.2586, 0.0503], ["Si", 0.98, 0.1765, 0.4977], ["Si", 0.9686, 0.364, 0.3516], ["O", 0.1466, 0.9939, 0.0426], ["Al", 0.3926, 0.3385, 0.2916], ["Si", 0.0679, 0.9016, 0.991], ["O", 0.1238, 0.3486, 0.0786], ["Al", 0.5166, 0.4906, 0.3595], ["O", 0.1466, 0.3107, 0.7395], ["O", 0.7083, 0.0525, 0.6906], ["Si", 0.3734, 0.0582, 0.6299], ["O", 0.6786, 0.6792, 0.0398], ["O", 0.0692, 0.8014, 0.0762], ["O", 0.4837, 0.0951, 0.6971], ["O", 0.2475, 0.0279, 0.345], ["Si", 0.7874, 0.6475, 0.4687], ["Al", 0.4207, 0.4586, 0.9165], ["O", 0.0873, 0.2242, 0.5587], ["O", 0.415, 0.486, 0.2606], ["O", 0.5609, 0.8585, 0.1469], ["O", 0.3743, 0.7878, 0.7849], ["Si", 0.9992, 0.5803, 0.9411], ["Si", 0.0876, 0.7486, 0.7988], ["O", 0.986, 0.7682, 0.2773], ["O", 0.5201, 0.5314, 0.633], ["O", 0.2813, 0.4077, 0.9223], ["O", 0.0384, 0.4535, 0.4187], ["O", 0.4146, 0.1952, 0.0258], ["O", 0.8481, 0.7618, 0.4643], ["O", 0.4092, 0.1048, 0.5155], ["Al", 0.2055, 0.6776, 0.0767], ["Si", 0.5566, 0.7468, 0.0704], ["O", 0.7535, 0.6066, 0.3493], ["O", 0.112, 0.9322, 0.2434], ["O", 0.2532, 0.1185, 0.6624], ["O", 0.0226, 0.0767, 0.4194], ["O", 0.0611, 0.4981, 0.631], ["O", 0.2775, 0.7422, 0.9781], ["O", 0.0576, 0.4699, 0.8801], ["Si", 0.5987, 0.0443, 0.7602], ["Si", 0.5166, 0.1938, 0.1046], ["O", 0.1981, 0.7259, 0.2103], ["O", 0.2644, 0.3442, 0.2329], ["Si", 0.7482, 0.5649, 0.0073], ["O", 0.7698, 0.0877, 0.9623], ["Al", 0.133, 0.7613, 0.5631], ["O", 0.7224, 0.5088, 0.89], ["O", 0.51, 0.3029, 0.6285], ["O", 0.4812, 0.9868, 0.3172], ["O", 0.3596, 0.2244, 0.8184], ["O", 0.3581, 0.9785, 0.1473], ["O", 0.4919, 0.4549, 0.0435], ["O", 0.5157, 0.6069, 0.4369], ["O", 0.061, 0.658, 0.4878], ["O", 0.684, 0.6537, 0.5546], ["Al", 0.4139, 0.2709, 0.499], ["Si", 0.0093, 0.5377, 0.5195], ["Al", 0.3796, 0.0737, 0.3767], ["Si", 0.0876, 0.8045, 0.2088], ["O", 0.1732, 0.1569, 0.1567], ["O", 0.0576, 0.2934, 0.2764], ["O", 0.483, 0.6655, 0.1355], ["Al", 0.9798, 0.766, 0.415], ["Si", 0.4865, 0.9675, 0.1883], ["O", 0.5058, 0.7834, 0.958], ["Al", 0.8429, 0.0835, 0.6955], ["O", 0.7645, 0.2958, 0.8653], ["O", 0.3703, 0.9288, 0.6318], ["Al", 0.7569, 0.4972, 0.2578], ["O", 0.6273, 0.4404, 0.2706], ["O", 0.9202, 0.2781, 0.4353], ["O", 0.2909, 0.3038, 0.5724], ["Al", 0.1103, 0.1392, 0.0261], ["Si", 0.5555, 0.418, 0.6864], ["O", 0.2715, 0.7495, 0.5894], ["Al", 0.2331, 0.2933, 0.8537], ["O", 0.9419, 0.9494, 0.9845], ["O", 0.8764, 0.5584, 0.5226], ["Si", 0.3152, 0.6921, 0.8623], ["O", 0.0961, 0.5888, 0.0324], ["O", 0.2045, 0.1799, 0.9313], ["O", 0.38, 0.2146, 0.3632], ["O", 0.5775, 0.9278, 0.803], ["Si", 0.8991, 0.0676, 0.936], ["O", 0.9933, 0.681, 0.8591], ["O", 0.5891, 0.1608, 0.8395], ["O", 0.2825, 0.5472, 0.0852], ["Al", 0.1845, 0.461, 0.0246], ["O", 0.056, 0.7826, 0.68], ["Si", 0.771, 0.4093, 0.805], ["Al", 0.486, 0.2404, 0.7596], ["O", 0.3981, 0.5862, 0.864], ["O", 0.9189, 0.0629, 0.8061], ["O", 0.0887, 0.8569, 0.4599], ["Si", 0.1577, 0.2914, 0.192], ["O", 0.6863, 0.4085, 0.7027], ["O", 0.8738, 0.4164, 0.2781], ["O", 0.5518, 0.0721, 0.1399], ["O", 0.1078, 0.8576, 0.8729], ["Si", 0.3735, 0.7977, 0.649]]}, "run_times": ["r²SCAN and HSE06 on the channel's crystal in our DFT code (8 atoms): 28 s on 16 vCPUs (AMD EPYC).", "melt, quench and vibrations of the glass with PET-MAD, 6 runs (121 atoms): 1,973 to 2,787 s each on 4 vCPUs (AMD EPYC).", "r²SCAN relaxation of the glass in our DFT code, 6 runs (121 atoms): 88 to 274 s each on 16 vCPUs (AMD EPYC).", "levels of the glass in our DFT code, once with HSE06 and twice with dielectric-dependent PBE0, 6 runs (121 atoms): 221 to 248 s each on 16 vCPUs (AMD EPYC).", "melt and quench of the insulator on the channel with PET-MAD, 10 runs (265 atoms): 907 to 1,501 s each on 16 vCPUs (AMD EPYC, Intel Xeon).", "r²SCAN relaxation of the stack in our DFT code, 10 runs (265 atoms): 253 to 641 s each on 16 vCPUs (Intel Xeon)."]}